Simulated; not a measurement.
{"formula": "RbGdCdTe3", "space_group": "Cmcm", "property": "effective masses", "method": {"name": "r²SCAN+rVV10 without spin–orbit coupling or phonons, as the bare bands' conductivity masses, averaged over each edge's carriers at 300 K", "program": "The DFT code and BoltzTraP2 26.3.1"}, "notes": ["A carrier's mass is the harmonic mean over directions.", "The distance to the next band is the least at one k-point, among the states within 0.1 eV of the edge.", "Spin–orbit coupling on its heavy atoms can change the masses markedly.", "The moments are held in their order, which a real crystal may have lost at 300 K. Another order, even of nearly the same energy, can halve or double a heavy mass.", "Values are capped at 50 mₑ. A heavier mass is only rough, and the interpolation's noise can make it far too light.", "The remaining notes are on the crystal's structure and ground state.", "The gap in r²SCAN+rVV10 is typically 20 to 30% too narrow, by our tests.", "With spin–orbit coupling a gap in r²SCAN+rVV10 is usually too narrow, so it needn't be nearer the real one than the gap without.", "r²SCAN+rVV10 can choose the wrong magnetic order, or give one to a crystal that really has none."], "caution": "Some of these results are doubtful; see the notes after them.", "values": {"electron_mass_mₑ": 40, "electron_masses_by_direction_mₑ": {"along c": 23, "along a": 35, "along b": "over 50"}, "electron_density_of_states_mass_mₑ": 25, "effective_density_of_conduction_states_at_300_K_per_cm3": 3.2e+21, "distance_to_the_next_conduction_band_of_its_spin_eV": 0.0, "hole_mass_mₑ": 0.55, "hole_masses_by_direction_mₑ": {"along a": 0.23, "along c": 1.5, "along b": 1.9}, "hole_density_of_states_mass_mₑ": 0.81, "effective_density_of_valence_states_at_300_K_per_cm3": 1.8e+19, "distance_to_the_next_valence_band_of_its_spin_eV": 0.05}, "structure": {"cell": {"a": 4.511, "b": 15.987, "c": 11.807}, "sites": [["Rb", "4c", 0, 0.2486, 0.25], ["Gd", "4a", 0, 0, 0], ["Cd", "4c", 0, 0.5385, 0.25], ["Te", "4c", 0, 0.9286, 0.25], ["Te", "8f", 0, 0.3689, 0.5498]], "relaxed_in": "r²SCAN+rVV10", "starting_structure": "a calculated one, made by putting other elements into a structure from the Materials Project or the Crystallography Open Database and relaxing it with the learned potential PET-OMat"}, "ground_state": {"method": "r²SCAN+rVV10", "program": "dft", "energy_above_hull_meV_per_atom": 0, "magnetic_order": "antiferromagnetic"}, "notes_on_the_results": {"notes": ["Electrons: 22.7 mₑ along c, 35.2 along a and 430 along b, with a harmonic mean of 40.1. Their density-of-states mass, with all bands and valleys, is 25.2 mₑ. Two bands of one spin meet at the edge, to within 5 meV.", "The conduction bottom is probably gadolinium's empty 4f level, as it chiefly was in 161 of the 162 similar crystals with such heavy electrons whose edges we analysed. The electrons' masses then depend strongly on where that level falls, and in one repeat a second code's was nearly three times as heavy.", "The magnetic cell is twice as large as the crystal's primitive cell. That folds the bands, so the next band can be the same one, brought from another wavevector.", "The remaining notes are on the crystal's structure and ground state.", "The ground state's band edges weren't searched for again with spin–orbit coupling, so its gap with that may be too wide."], "on_the_method": {"known_error": "We have no test on magnets or on bands as narrow as its electrons', whose masses depend strongly on the functional, and whose real carriers often hop as small polarons."}}, "run_times": {"this_property": ["r²SCAN+rVV10 single point with band energies, 6 runs (24 atoms, 72 k-points, spin-polarised): from 1.7 min (bands at 26 k-points) to 8.1 min (bands at 320 k-points) on 16 vCPUs (Intel Xeon), summing to 32 min.", "BoltzTraP2, band interpolation and Boltzmann transport (24 atoms, 44 bands, 686 irreducible k-points): 24 s on 4 vCPUs (Intel Xeon).", "Together these used 8.5 vCPU-hours."]}}